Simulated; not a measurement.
{"formula": "CeRh", "space_group": "Cmcm", "property": "orbital make-up of the electronic states", "method": {"name": "r²SCAN, with Löwdin's projections of the states", "program": "our DFT code", "known_error": "In our tests on 61 crystals, our DFT code and VASP agreed within 0.05 eV on a centre and 1 point on a share nine times in ten, but another choice of orbitals often changes a share by 10 to 60% of itself, and typically moves a centre by 0.1 eV, or by 0.3 for an early metal's d and 0.7 for a metal's p."}, "notes": ["Our DFT code projects the states on free atoms' orbitals, made orthogonal by Löwdin's method, and our own script averages over energy, so counts and shares are approximate.", "A shell's centre is the mean energy of the middle 80% of its filled states, over all its element's atoms, and its marks are the means around their 10% and 90% points. Its count includes its share of the bonds, so a formally empty shell has one too.", "Energies are from the Fermi level, and states are counted down to −12 eV, or −17 for Ce 5d. A shell may have gaps between its marks, so its centre is a mean and needn't be a level. Weight in a distant band can pull a mark far out, and the centre too.", "Densities of states are of both spins, and are converged to about 5%, except beside narrow peaks and in dips. Those at the Fermi level are averaged over about 0.1 eV, so beside a steep edge they take in its tail.", "The rest of the states lies in shells that aren't named, such as most elements' outer s, or in no orbital, as between the atoms. Most metals' empty p shells aren't projected on, so their neighbours' counts and shares take in part of that weight.", "The d shell of Ce is wide enough to take in part of the neighbours' states, so its weight in the filled states and at the Fermi level can be too high.", "These states are calculated without spin–orbit coupling, which would split Ce 4f.", "The remaining notes are on the crystal's structure and ground state.", "r²SCAN leaves the 4f electron of trivalent Ce at the Fermi level, which can make an insulator a metal. A partly filled 4f shell has several states in r²SCAN, and a calculation can end in one that is up to 0.1 eV per atom above the lowest."], "caution": "The crystal's structure or ground state is in some doubt; see the notes after the results.", "values": {"filled_shells": {"Ce 5d": {"electrons_per_atom": 2.4, "centre_eV": -2.4, "lower_mark_eV": -3.9, "upper_mark_eV": -0.4}, "Ce 4f": {"electrons_per_atom": 1.0, "centre_eV": -1.11, "lower_mark_eV": -3.1, "upper_mark_eV": 0.0}, "Rh 4d": {"electrons_per_atom": 8.2, "centre_eV": -2.84, "lower_mark_eV": -3.8, "upper_mark_eV": -1.8}}, "states_at_the_fermi_level_per_eV_per_atom": 1.53, "mean_states_per_eV_per_atom_in_ranges_from_the_fermi_level": {"−1.5 to 0 eV": 0.75, "−0.3 to 0 eV": 1.09, "0 to 0.3 eV": 2.98, "0 to 1.5 eV": 4.81}, "shares_at_the_fermi_level_percent": {"Ce 4f": 70, "Ce 5d": 18, "Rh 4d": 4, "the rest": 8}, "states_at_the_fermi_level_per_eV_per_atom_of_its_element": {"Ce 5d": 0.55, "Ce 4f": 2.14, "Rh 4d": 0.12}}, "structure": {"cell": {"a": 3.818, "b": 11.509, "c": 3.941}, "sites": [["Ce", "4c", 0, 0.1368, 0.25], ["Rh", "4c", 0, 0.4035, 0.25]], "relaxed_in": "r²SCAN", "starting_structure": "a calculated one from the Materials Project"}, "ground_state": {"method": "r²SCAN", "program": "our DFT code", "energy_above_hull_meV_per_atom": 0, "magnetic_order": "ferromagnetic", "kind_of_order_is_decided_in_this_method": false}, "notes_on_the_results": {"notes": ["Within 1.5 eV of the Fermi level the density of states, per eV and atom and averaged over about 0.1 eV, is highest (10.29) at +0.70 eV. It stays above half of that from +0.33 to +0.93 eV. Within 1.5 eV of the Fermi level it is lowest (0.43) at −0.55 eV.", "The remaining notes are on the crystal's structure and ground state.", "One compound that might be among its lowest competing phases, Ce₅Rh₄ (from the Materials Project, space group Pnma, with 36 atoms in its primitive cell), went uncalculated, so the energy above the hull may be too low.", "The magnetic order is undecided, since the lowest states are too close to rank with confidence. DFT often gives a metal weak moments that the real one lacks, so this one's may not be real."]}, "run_times": {"this_property": ["Our DFT code, r²SCAN single point with density of states (4 atoms, 900 k-points, 5,508-point k-mesh for the density of states, spin-polarised): 1.8 min on 16 vCPUs (AMD EPYC)."]}}